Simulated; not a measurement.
{"formula": "Y2PdCu3", "space_group": "Pmm2", "property": "relaxed structure and formation energy", "method": {"name": "r²SCAN", "program": "dft", "known_error": "On alloys and other crystals with few anions or none in our tests, it missed measured formation enthalpies by 0.05 eV per atom and volumes by 1.5% on average. Its competing phases and elements may have used any of our builds. Put on one zero, their energies agreed within 0.13 meV per atom in nine of ten, but about one magnetic run in fifty ended in another state."}, "notes": ["A learned potential took the relaxation's first steps, and DFT finished it. No distortion of lower symmetry was looked for, except any that an order of spins or orbitals brings, so the crystal may be unstable against one.", "The hull is built from a list of measured and predicted phases of these elements, in the same method. Most of those were relaxed by a learned potential and then loosely by DFT, which in a few left the potential's cell as it was.", "In our tests the cohesive energies of 22 transition metals missed by 0.4 eV per atom on average, and a compound carries its elements' errors in proportion.", "The states at the Fermi level are averaged over about 0.1 eV.", "A label such as Y1 counts that element's sites, in the structure's order.", "The formation energy is relative to hcp Y (ferromagnetic in r²SCAN, unlike the real metal; the moments lower that metal by about 40 meV per Y atom), fcc Pd (ferromagnetic in r²SCAN, unlike the real metal; the moments lower that metal by about 10 meV per Pd atom) and fcc Cu.", "Our list of phases has no other structure of this formula, so none was compared."], "values": {"formation_energy_eV_per_atom": -0.405, "energy_above_hull_meV_per_atom": 47, "cohesive_energy_eV_per_atom": 4.41, "band_gap_eV": 0.0, "states_at_fermi_level_per_eV_per_atom": 0.59, "unenhanced_sommerfeld_coefficient_mJ_per_K2_per_mol_of_atoms": 1.39, "density_g_per_cm3": 7.03, "volume_Å3_per_atom": 18.7, "magnetic_order": "none", "dimensions_of_bonding": 3, "is_polar": true, "nearest_neighbours_Å": {"Cu–Cu": 2.39, "Pd–Cu": 2.51, "Y–Cu": 2.99, "Y–Pd": 3.02}, "neighbours": {"Y1": "10 Cu (6 at 2.99 and 4 at 3.05 Å), 2 Pd at 3.05 Å and 2 Y at 3.58 Å", "Y2": "4 Pd at 3.02 Å, 8 Cu (2 at 3.03, 4 at 3.08 and 2 at 3.11 Å) and 2 Y at 3.58 Å", "Pd": "3 Cu (2 at 2.51 and 1 at 2.52 Å) and 6 Y (4 at 3.02 and 2 at 3.05 Å)", "Cu1": "2 Cu at 2.40 Å, 1 Pd at 2.52 Å and 6 Y (2 at 2.99 and 4 at 3.08 Å)", "Cu2": "1 Cu at 2.39 Å, 2 Pd at 2.51 Å and 6 Y (4 at 2.99 and 2 at 3.11 Å)", "Cu3": "3 Cu (1 at 2.39 and 2 at 2.40 Å) and 6 Y (2 at 3.03 and 4 at 3.05 Å)"}, "shortest_distances_of_other_pairs_Å": {"Pd–Pd": 3.58}, "lowest_mixture_of_other_formulas": [{"formula": "YCu2", "space_group": "Imma", "share_of_atoms": 0.333, "formation_energy_eV_per_atom": -0.244, "structure_is_from": "the Materials Project"}, {"formula": "YCu5", "space_group": "P6/mmm", "share_of_atoms": 0.333, "formation_energy_eV_per_atom": -0.194, "structure_is_from": "the Materials Project"}, {"formula": "YPd", "space_group": "Cmcm", "share_of_atoms": 0.333, "formation_energy_eV_per_atom": -0.921, "structure_is_from": "the Materials Project"}], "energy_above_that_mixture_meV_per_atom": 47}, "structure": {"cell": {"a": 3.583, "b": 4.243, "c": 7.378}, "sites": [["Y", "1a", 0, 0, 0], ["Y", "1b", 0, 0.5, 0.4958], ["Pd", "1c", 0.5, 0, 0.3345], ["Cu", "1c", 0.5, 0, 0.6761], ["Cu", "1d", 0.5, 0.5, 0.1516], ["Cu", "1d", 0.5, 0.5, 0.8275]], "relaxed_in": "r²SCAN", "before_relaxation": {"source": "a calculated one from the Alexandria database", "space_group": "Pmm2", "cell": {"a": 3.568, "b": 4.322, "c": 7.431}, "sites": [["Y", "1a", 0, 0, 0], ["Y", "1b", 0, 0.5, 0.4956], ["Pd", "1c", 0.5, 0, 0.333], ["Cu", "1c", 0.5, 0, 0.6759], ["Cu", "1d", 0.5, 0.5, 0.1525], ["Cu", "1d", 0.5, 0.5, 0.8267]]}}, "notes_on_the_results": {"notes": ["No lower state came from starting with parallel or opposed spins."]}, "run_times": {"relaxation_and_ground_state": ["The learned potential PET-MAD, first guess at the structure, which DFT may not use (6 atoms): 10 s on 4 vCPUs (Intel Xeon).", "r²SCAN single point, 12 runs: from 8 s (6 atoms, 280 k-points, light settings) to 48 s (12 atoms, 160 k-points, spin-polarised, light settings) on 4 vCPUs, summing to 3.6 min.", "r²SCAN single point, 2 runs (12 atoms, spin-polarised, light settings): 21 s (160 k-points) and 34 s (150 k-points) on 16 vCPUs (Intel Xeon).", "r²SCAN relaxation (6 atoms, 336 k-points, 7 steps): 40 s on 4 vCPUs (Intel Xeon).", "r²SCAN single point with band energies (6 atoms, 392 k-points, bands at 324 k-points): 8 s on 16 vCPUs (Intel Xeon).", "Together these used 35 vCPU-minutes."]}}